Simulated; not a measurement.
{"formula": "Ba4AlNbO8", "space_group": "P2_1/c", "property": "relaxed structure and formation energy", "method": {"name": "r²SCAN", "program": "dft", "known_error": "On oxides and halides in our tests, it missed measured formation enthalpies by 0.07 eV per atom and volumes by 1% on average. Its competing phases and elements may have used any of our builds. Put on one zero, their energies agreed within 0.13 meV per atom in nine of ten, but about one magnetic run in fifty ended in another state."}, "notes": ["A learned potential took the relaxation's first steps, and DFT finished it. No distortion of lower symmetry was looked for, except any that an order of spins or orbitals brings, so the crystal may be unstable against one.", "The hull is built from a list of measured and predicted phases of these elements, in the same method. Most of those were relaxed by a learned potential and then loosely by DFT, which in a few left the potential's cell as it was.", "In our tests the cohesive energies of 22 transition metals missed by 0.4 eV per atom on average, and a compound carries its elements' errors in proportion.", "A label such as Ba1 counts that element's sites, in the structure's order.", "The formation energy is relative to bcc Ba, fcc Al, bcc Nb and O₂ molecules.", "Our list of phases has no other structure of this formula, so none was compared.", "In a wide-gap oxide of Ti, V, Nb, Ta, Mo or W, the gap in r²SCAN is typically 0 to 15% below the measured edge of absorption, by our tests."], "values": {"formation_energy_eV_per_atom": -3.147, "energy_above_hull_meV_per_atom": 0, "cohesive_energy_eV_per_atom": 6.07, "band_gap_eV": 3.49, "gap_is_direct": true, "least_direct_gap_eV": 3.49, "density_g_per_cm3": 5.72, "volume_Å3_per_atom": 16.53, "magnetic_order": "none", "dimensions_of_bonding": 3, "is_polar": false, "nearest_neighbours_Å": {"Al–O": 1.76, "Nb–O": 1.9, "Ba–O": 2.51}, "neighbours": {"Ba1": "9 O at 2.56 to 3.08 Å", "Ba2": "7 O at 2.53 to 2.94 Å [1 more O at 3.58 Å]", "Ba3": "11 O at 2.73 to 3.23 Å", "Ba4": "6 O at 2.51 to 2.82 Å [BaO₆ octahedron, uneven bonds, angles 71 to 121°; 3 more O at 3.65 to 3.75 Å]", "Al": "4 O (2 at 1.76, 1 at 1.78 and 1 at 1.82 Å) [AlO₄ tetrahedron, angles 106 to 116°]", "Nb": "6 O at 1.90 to 2.19 Å [NbO₆ octahedron, uneven bonds, angles 85 to 96°]", "O1": "2 Nb at 2.08 and 2.19 Å (175° apart) and 4 Ba at 2.73 to 3.16 Å", "O2": "1 Al at 1.82 Å, 1 Nb at 2.13 Å (Al–O–Nb 172°) and 4 Ba at 2.77 to 3.08 Å", "O3": "1 Al at 1.78 Å and 4 Ba at 2.64 to 3.03 Å", "O4 and O8": "1 Al at 1.76 Å and 3 Ba at 2.51 to 2.79 Å", "O5, O6 and O7": "1 Nb at 1.90 to 1.94 Å and 5 Ba at 2.68 to 3.23 Å"}, "shortest_distances_of_other_pairs_Å": {"Ba–Al": 3.35, "Ba–Nb": 3.47, "Ba–Ba": 3.57, "Al–Nb": 3.94}, "lowest_mixture_of_other_formulas": [{"formula": "Ba6Nb2O11", "space_group": "P1", "share_of_atoms": 0.679, "formation_energy_eV_per_atom": -3.081, "structure_is_by_analogy": true}, {"formula": "Ba3Al4O9", "space_group": "P-1", "share_of_atoms": 0.229, "formation_energy_eV_per_atom": -3.273, "structure_is_by_analogy": true}, {"formula": "Ba4Al2O7", "space_group": "Cmce", "share_of_atoms": 0.093, "formation_energy_eV_per_atom": -3.105, "structure_is_from": "the Materials Project"}], "energy_above_that_mixture_meV_per_atom": -20}, "structure": {"cell": {"a": 7.49, "b": 6.034, "c": 20.695, "beta": 98.15}, "sites": [["Ba", "4e", 0.0146, 0.2458, 0.3636], ["Ba", "4e", 0.2074, 0.2244, 0.0462], ["Ba", "4e", 0.3541, 0.7256, 0.2883], ["Ba", "4e", 0.4665, 0.7405, 0.0946], ["Al", "4e", 0.2296, 0.7201, 0.9392], ["Nb", "4e", 0.1556, 0.2404, 0.2111], ["O", "4e", 0.0021, 0.5068, 0.2491], ["O", "4e", 0.0523, 0.7381, 0.3707], ["O", "4e", 0.1536, 0.6952, 0.5128], ["O", "4e", 0.2633, 0.0679, 0.4449], ["O", "4e", 0.2772, 0.0287, 0.6687], ["O", "4e", 0.2833, 0.0105, 0.175], ["O", "4e", 0.3136, 0.2412, 0.7917], ["O", "4e", 0.4241, 0.6487, 0.4196]], "relaxed_in": "r²SCAN", "before_relaxation": {"source": "a guess, made by putting other elements into another crystal's structure, and relaxing or resizing it with learned potentials", "space_group": "P2_1/c", "cell": {"a": 7.511, "b": 6.064, "c": 20.757, "beta": 98.12}, "sites": [["Ba", "4e", 0.0195, 0.2455, 0.3628], ["Ba", "4e", 0.2071, 0.2238, 0.0456], ["Ba", "4e", 0.3508, 0.7261, 0.2875], ["Ba", "4e", 0.4641, 0.7388, 0.0962], ["Al", "4e", 0.2319, 0.7193, 0.9386], ["Nb", "4e", 0.155, 0.2397, 0.2099], ["O", "4e", 0.0019, 0.5095, 0.2495], ["O", "4e", 0.0524, 0.7411, 0.3709], ["O", "4e", 0.1567, 0.6931, 0.5117], ["O", "4e", 0.2665, 0.0679, 0.4447], ["O", "4e", 0.2745, 0.0281, 0.6677], ["O", "4e", 0.2809, 0.0113, 0.1735], ["O", "4e", 0.3169, 0.2412, 0.7898], ["O", "4e", 0.4229, 0.6485, 0.417]]}}, "notes_on_the_results": {"notes": ["Through its 6 to 11 O, each Ba shares faces with 3 to 8 Ba and 0 to 4 Nb, edges with 1 to 3 Ba and 0 to 1 Al, and corners with 3 to 10 Ba, 0 to 3 Al and 0 to 3 Nb. Through its 4 O, Al shares edges with 3 Ba, and corners with 8 Ba and 1 Nb. Through its 6 O, Nb shares faces with 8 Ba, and corners with 3 Ba, 1 Al and 2 Nb (Nb–O–Nb 175°).", "The relaxed crystal is itself among the listed phases, one built by analogy with a form of Sr₄AlNbO₈.", "No moments survive from a start with parallel spins.", "The band gap is direct, at the zone-boundary point k = (0.5, 0, 0). The valence bands are as high at Γ, to within 0.01 eV. Here k is in the reciprocal axes of the conventional cell."]}, "run_times": {"relaxation_and_ground_state": ["The learned potential PET-MAD, first guess at the structure, which DFT may not use (56 atoms): 13 s on 4 vCPUs (AMD EPYC).", "r²SCAN single point, 2 runs (56 atoms): 20 s (12 k-points, spin-polarised) and 26 s (50 k-points) on 16 vCPUs (AMD EPYC).", "r²SCAN relaxation (56 atoms, 12 k-points, 7 steps): 27 s on 16 vCPUs (AMD EPYC).", "r²SCAN single point with band energies, 3 runs (56 atoms, 12 k-points): from 23 s (bands at 20 k-points) to 43 s (bands at 51 k-points) on 16 vCPUs (AMD EPYC), summing to 1.7 min.", "Together these used 48 vCPU-minutes."]}}